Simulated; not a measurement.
{"formula": "MgGa2O4", "space_group": "Imma", "property": "point defect", "of": {"defect": "Cl on O's site", "site": ["O", "8i", 0.2359, 0.25, 0.0003]}, "method": {"name": "r²SCAN supercell at one k-point, searched from several starting structures in PBEsol, relaxed in VASP, given its energies by single points in our DFT code, corrected for its size, and set against HSE06's band edges", "program": "VASP 6.6.1 for the supercells' structures, with our DFT code for their energies, our DFT code for the band edges and the permittivity, and pydefect 0.10.1 for the correction", "known_error": "Twenty donors' levels were 0.15 eV from measured ones on average, but the seven deeper than 0.1 eV were 0.4 off and the worst 1.4; formation energies were 0.5 eV off for Schottky and Frenkel pairs, nearly all in halides, and a like calculation of neutral oxygen vacancies was 0.8 eV off. All those tests but the oxygen vacancies' had VASP's energies for the supercells, and not our DFT code's. The cells weren't relaxed again in our DFT code, which would usually change the energies only slightly."}, "notes": ["Charges from +1 to −1 were calculated, in a supercell of 84 atoms whose images lie 10.1 Å apart. There, at one mean-value k-point, away from Γ, VASP relaxed eleven defect structures with PBEsol, and then, with r²SCAN, the best at each charge that the defect held. A relaxation stops, often at its first step in the second functional, once it is predicted to gain under 4 meV more in the first or 8 meV in the second, and that gain is counted. One that runs out of steps may have up to 50 meV left. The size correction (after Kumagai and Oba) uses a static permittivity of 9.1 to 10.5 by axis. Of two sites it is on the one that is lowest at a charge of +1, by 0.15 eV in PBEsol. Its other charges were started only there, and on another site its levels may differ.", "The remaining notes are on the crystal's structure and ground state.", "The gap in r²SCAN is typically 20 to 30% too narrow, by our tests."], "caution": "Some of these results are doubtful; see the notes after them.", "structure": {"cell": {"a": 5.814, "b": 5.898, "c": 8.241}, "sites": [["Mg", "4c", 0.25, 0.25, 0.25], ["Ga", "4a", 0, 0, 0], ["Ga", "4e", 0, 0.25, 0.6347], ["O", "8h", 0, 0.009, 0.2375], ["O", "8i", 0.2359, 0.25, 0.0003]], "relaxed_in": "r²SCAN", "starting_structure": "a calculated one from the Materials Project"}, "values": {"host_band_gap_eV": 4.55, "stable_charges": [1, 0], "further_charges_may_be_stable": true, "transition_levels": [{"charges": "+1/0", "above_valence_band_eV": 4.51, "below_conduction_band_eV": 0.04, "kind": "shallow donor"}], "formation_energy_with_fermi_level_at_valence_band_top_eV": {"+1": -1.39, "0": 3.12}, "formation_energy_with_fermi_level_in_mid_gap_eV": 0.89, "growth_for_these_energies": {"favours_the_defect": "most", "chemical_potentials_from_elements_at_0_K_eV": {"Cl": -1.79, "O": -3.36}, "in_equilibrium_with": ["solid MgCl₂ from the Materials Project", "solid GaO from our own calculations"]}}, "ground_state": {"method": "r²SCAN", "program": "our DFT code", "energy_above_hull_meV_per_atom": 6, "magnetic_order": "none"}, "notes_on_the_results": {"notes": ["Aligned by the mean electrostatic potential, HSE06's valence-band top lies 0.83 eV below r²SCAN's, and its conduction-band bottom 0.28 eV above r²SCAN's, whose gap is 3.44 eV with the supercell's settings. Unless it is said below, a deep level stays put while those edges move, so its depth changes by that edge's shift.", "The formation energies and levels are from single points in our DFT code with r²SCAN, at the same k-point, on the structures that VASP relaxed: the perfect cell's and the defect's at a charge of +1. The elements' energies are our DFT code's too, as the chemical potentials are. The structures, the spins, the orbitals that decide which states count and the band masses are VASP's. So are r²SCAN's own gap and band edges above.", "The level (+1/0) is shallow: no deeper state of its electron was found by a search that began in PBEsol, and a hydrogen-like model with a calculated band mass of 0.29 free-electron masses binds it by roughly 0.04 eV.", "At a charge of +1, it has 3 Ga at 2.30 to 2.39 Å and 1 Mg at 2.33 Å, where O had 3 Ga at 1.90 to 2.01 Å and 1 Mg at 2.06 Å, and lies 0.3 Å off the site.", "At a charge of −1 the extra electrons spread widely from each of the search's usual starting structures that settled in PBEsol, whose conduction band lies too low. So four distorted starting structures were relaxed again at a k-point where that band lies 0.75 eV higher. None gave a settled structure with those electrons localised in the gap. A DX centre isn't ruled out.", "Cl₂ and O₂ are taken as no richer than at 1000 K and 1 bar, and all else is at 0 K. With the Fermi level less than 1.39 eV above the valence-band top its energy is below zero, so it would form until it had pushed the Fermi level back. The supercell's shape and volume were held, and the strain around this Cl reaches its images, so the formation energies may be too high or too low.", "Only the nearest neighbours are listed, so longer bonds may be left out. HSE06 often makes so wide a gap too narrow, by a few tenths of an eV or, in the widest, by over 2 eV, so levels may lie further from one edge or both than is given, and one just inside the true gap may be missed. The edges' error also passes into the formation energies of charged states, and of those with a shallow or localised carrier.", "The remaining notes are on the crystal's structure and ground state.", "The crystal lies 6 meV per atom above another structure of this formula, one from OQMD in space group P4_122."]}, "run_times": {"this_property": ["Our DFT code, r²SCAN single point, 3 runs: from 5 s (14 atoms, 4×4×4 k-mesh) to 36 s (84 atoms, 1 k-point) on 4 vCPUs (Intel Xeon), summing to 66 s.", "Our DFT code, HSE06 single point with band energies (14 atoms, 48 k-points, bands at 1 k-point): 23 s on 16 vCPUs (AMD EPYC).", "Our DFT code, r²SCAN single point with band energies (14 atoms, 5×5×5 k-mesh, bands at 4 k-points): 8 s on 4 vCPUs (AMD EPYC).", "Our DFT code, r²SCAN DFPT Γ-point phonons, permittivity and Born charges with their ground state (14 atoms, 4×4×4 k-mesh, further k-points of its own for the field's response): 25 s on 16 vCPUs (AMD EPYC).", "pydefect, finite-size charge corrections, 15 runs: 2 to 3 s each on 4 vCPUs (AMD EPYC), summing to 32 s.", "Its runs, timed or not, include those on the perfect crystal, and any on an element, but not those behind its hull of competing phases."]}}